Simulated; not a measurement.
{"formula": "CePO4", "space_group": "P2_1/c", "property": "the elastic constants, and the bulk, shear and Young's moduli", "method": {"name": "small strains, starting from the crystal as relaxed in vdW-DF-cx", "program": "VASP 6.6.1", "run_in": "vdW-DF-cx", "as_run": ["VASP strained the relaxed crystal, in vdW-DF-cx."], "in_general": "The cell is strained slightly along each independent direction, its atoms are relaxed, and the elastic constants are read from the stresses, in the ground state's own method and magnetic order. The moduli are Hill's means for a dense polycrystal at 0 K. They say how a perfect crystal gives at first, and nothing of when it yields or breaks. Our DFT code, VASP or ABINIT gives the forces and stresses, and our own scripts fit the constants to them. Outside our DFT code they also relax the atoms, and they correct VASP's stress for its cutoff.", "caveats": ["The ground state's runs didn't search the filling of the open d or f shell, so a state of lower energy, perhaps with a gap, may have been missed."]}, "notes": ["VASP strained the relaxed crystal, in vdW-DF-cx."], "values": {"bulk_modulus_in_GPa": null, "shear_modulus_in_GPa": null, "Young's_modulus_in_GPa": null}, "structure": {"cell": {"a": 6.449, "b": 7.011, "c": 8.196, "beta": 126.41}, "sites": [["Ce", "4e", 0.1804, 0.1589, 0.2829], ["P", "4e", 0.3091, 0.6641, 0.195], ["O", "4e", 0.1155, 0.6662, 0.6171], ["O", "4e", 0.1937, 0.5058, 0.2507], ["O", "4e", 0.3325, 0.6076, 0.0235], ["O", "4e", 0.4121, 0.2145, 0.1264]], "relaxed_in": "vdW-DF-cx", "starting_structure": "a measured one from the Crystallography Open Database"}, "notes_on_the_results": {"notes": ["Stiffness: no result. A strained cell's calculation didn't finish."]}, "run_times": {"this_calculation": ["The learned potential PET-OMat, finite-difference Hessian to precondition DFT's relaxation, 5 runs (24 atoms): 14 to 18 s each on 4 vCPUs (AMD EPYC), summing to 75 s.", "VASP, vdW-DF-cx relaxation in a fixed cell for the elastic constants, 4 runs (24 atoms, 448 k-points, spin-polarised, 3 steps): 75 min to 2.7 h each on 32 vCPUs (AMD EPYC), summing to 7.0 h.", "VASP, vdW-DF-cx relaxation in a fixed cell for the elastic constants, unfinished (24 atoms, 448 k-points, spin-polarised): 5.0 h on 32 vCPUs (AMD EPYC).", "Together these used 383 vCPU-hours."]}}